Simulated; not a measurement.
{"formula": "C8H9NO6", "space_group": "P-1", "property": "relaxed structure and formation energy", "method": {"name": "r²SCAN+rVV10", "program": "dft", "known_error": "On molecular and organic crystals with hydrogen in our tests, none with a Hubbard U, it put 14 formation energies 0.1 eV per atom below their measured enthalpies, and made volumes 5% too small, on average. Its competing phases and elements may have used any of our builds. Put on one zero, their energies agreed within 0.13 meV per atom in nine of ten, but about one magnetic run in fifty ended in another state."}, "notes": ["The hull is built from a list of measured and predicted phases of these elements, in the same method. Most of those were relaxed by a learned potential and then loosely by DFT, which in a few left the potential's cell as it was.", "The formation energy leaves out zero-point energy, which matters with so much hydrogen, and in our tests those of compounds rich in N–H bonds lay 0.06 to 0.19 eV per atom below their measured enthalpies.", "The cohesive energy is relative to free atoms, and not to free molecules.", "An organic compound can lie far above the hull and still keep, since its bonds change only over high barriers.", "The groups are judged by their atoms' distances, and leave out bonds to metals.", "A label such as C1 counts that element's sites, in the structure's order.", "The formation energy is relative to graphite, H₂ molecules, O₂ molecules and N₂ molecules.", "Our list of phases has no other structure of this formula, so none was compared.", "In a crystal of molecules, the gap in r²SCAN+rVV10 was typically 35 to 45% narrower than by G₀W₀ in our tests."], "values": {"formation_energy_eV_per_atom": -0.584, "energy_above_hull_meV_per_atom": 171, "cohesive_energy_eV_per_atom": 4.94, "band_gap_eV": 3.02, "gap_is_direct": false, "least_direct_gap_eV": 3.07, "density_g_per_cm3": 1.68, "volume_Å3_per_atom": 8.86, "magnetic_order": "none", "covalent_groups_of_non_metals_per_formula_unit": {"C5H5NO": 1, "C3H4O5": 1}, "dimensions_of_bonding": 0, "is_polar": false, "nearest_neighbours_Å": {"H–O": 0.98, "H–N": 1.04, "C–H": 1.08, "C–O": 1.21}, "neighbours": {"C1, C2 and C3": "1 H at 1.08 to 1.09 Å and 2 C at 1.37 to 1.41 Å (C–C–C 118 to 121°)", "C4 and C7": "2 O at 1.21 to 1.31 Å (125 to 126° apart) and 1 C at 1.52 to 1.53 Å", "C5": "1 H at 1.08 Å, 1 N at 1.35 Å and 1 C at 1.37 Å (N–C–C 120°)", "C6": "1 O at 1.27 Å, 1 N at 1.37 Å and 1 C at 1.41 Å", "C8": "1 H at 1.09 Å, 1 O at 1.40 Å and 2 C at 1.52 and 1.53 Å", "H1, H2, H4, H5 and H9": "1 C at 1.08 to 1.09 Å", "H3": "1 O at 1.00 Å, facing 1 O at 1.66 Å (O–H···O 170°)", "H6": "1 O at 1.04 Å, facing 1 O at 1.49 Å (O–H···O 174°)", "H7": "1 N at 1.04 Å, facing 1 O at 1.75 Å (N–H···O 174°)", "H8": "1 O at 0.98 Å, facing 1 O at 1.81 Å (O–H···O 153°)", "O1, O3 and O4": "1 H at 0.98 to 1.04 Å and 1 C at 1.31 to 1.40 Å", "O2, O5 and O6": "1 C at 1.21 to 1.27 Å", "N": "1 H at 1.04 Å and 2 C at 1.35 and 1.37 Å (C–N–C 124°)"}, "lowest_mixture_of_other_formulas": [{"formula": "NH4HCO3", "space_group": "Pccn", "share_of_atoms": 0.417, "formation_energy_eV_per_atom": -0.965, "structure_is_from": "the Materials Project"}, {"formula": "C", "share_of_atoms": 0.271}, {"formula": "H2O", "space_group": "R-3", "share_of_atoms": 0.25, "formation_energy_eV_per_atom": -1.067, "structure_is_from": "the Materials Project"}, {"formula": "CO2", "space_group": "Pa-3", "share_of_atoms": 0.062, "formation_energy_eV_per_atom": -1.384, "structure_is_from": "the Materials Project"}], "energy_above_that_mixture_meV_per_atom": 171}, "measured": ["Measured at 296 K: a = 5.879 Å, b = 6.859 Å, c = 12.588 Å, α = 74.61°, β = 80.94° and γ = 70.95° (Fukunaga et al., Acta Crystallographica, Section C: Crystal Structure Communications, 2004; COD 2014473). The relaxed volume is 7.7% smaller. In the measured cell, the relaxed fractional coordinates put every atom but H within 0.06 Å of its measured place, and every H within 0.29 Å. A measured place of H is often rough, above all where it was found with X-rays, which hardly see H and put it too near the atom that it is bonded to.", "Measured: volume 9.61 Å³/atom (296 K, diffraction)."], "structure": {"cell": {"a": 5.784, "b": 6.619, "c": 12.403, "alpha": 75.63, "beta": 80.53, "gamma": 68.13}, "sites": [["C", "2i", 0.0166, 0.2907, 0.359], ["C", "2i", 0.0348, 0.4801, 0.2816], ["C", "2i", 0.146, 0.2109, 0.453], ["C", "2i", 0.184, 0.766, 0.9588], ["C", "2i", 0.1855, 0.5817, 0.3019], ["C", "2i", 0.302, 0.3174, 0.4727], ["C", "2i", 0.4315, 0.964, 0.811], ["C", "2i", 0.4419, 0.7587, 0.9035], ["H", "2i", 0.0668, 0.4534, 0.7923], ["H", "2i", 0.1007, 0.7922, 0.6573], ["H", "2i", 0.1278, 0.2364, 0.0701], ["H", "2i", 0.1374, 0.0646, 0.5136], ["H", "2i", 0.2125, 0.7274, 0.2472], ["H", "2i", 0.3811, 0.0869, 0.6541], ["H", "2i", 0.4212, 0.5832, 0.4095], ["H", "2i", 0.4852, 0.1958, 0.9545], ["H", "2i", 0.5169, 0.6142, 0.864], ["O", "2i", 0.0368, 0.7642, 0.8893], ["O", "2i", 0.1309, 0.7701, 0.0571], ["O", "2i", 0.361, 0.9573, 0.7177], ["O", "2i", 0.3967, 0.2701, 0.0167], ["O", "2i", 0.429, 0.2565, 0.5572], ["O", "2i", 0.4942, 0.1121, 0.825], ["N", "2i", 0.3145, 0.4993, 0.394]], "relaxed_in": "r²SCAN+rVV10", "before_relaxation": {"source": "a measured one from the Crystallography Open Database", "space_group": "P-1", "cell": {"a": 5.879, "b": 6.859, "c": 12.588, "alpha": 74.61, "beta": 80.94, "gamma": 70.95}, "sites": [["C", "2i", 0.0218, 0.292, 0.3612], ["C", "2i", 0.0401, 0.4773, 0.2839], ["C", "2i", 0.1474, 0.2162, 0.452], ["C", "2i", 0.1858, 0.7679, 0.9571], ["C", "2i", 0.1869, 0.5764, 0.3031], ["C", "2i", 0.3005, 0.3216, 0.4719], ["C", "2i", 0.429, 0.9665, 0.8106], ["C", "2i", 0.4354, 0.7658, 0.9011], ["H", "2i", 0.047, 0.47, 0.779], ["H", "2i", 0.079, 0.78, 0.65], ["H", "2i", 0.081, 0.233, 0.077], ["H", "2i", 0.133, 0.093, 0.502], ["H", "2i", 0.202, 0.7, 0.253], ["H", "2i", 0.386, 0.056, 0.67], ["H", "2i", 0.414, 0.574, 0.41], ["H", "2i", 0.477, 0.212, 0.958], ["H", "2i", 0.495, 0.645, 0.866], ["O", "2i", 0.0404, 0.7621, 0.8901], ["O", "2i", 0.1365, 0.7726, 0.0531], ["O", "2i", 0.364, 0.9595, 0.7176], ["O", "2i", 0.4022, 0.2641, 0.02], ["O", "2i", 0.424, 0.263, 0.5561], ["O", "2i", 0.4855, 0.1108, 0.8257], ["N", "2i", 0.3145, 0.4986, 0.3948]]}}, "notes_on_the_results": {"notes": ["DFT reaches this structure both by itself and after a learned potential has taken the relaxation's first steps. No distortion of lower symmetry was looked for, except any that an order of spins or orbitals brings, so the crystal may be unstable against one.", "Its volume ends 8% smaller than in the measured structure from which it began. The calculation leaves out thermal and zero-point expansion.", "The strongest bonds, judged by their lengths, form separate C₅H₅ON and C₃H₄O₅ groups, and the shortest contact between those is H–O at 1.49 Å. Between atoms other than H it is O–O at 2.53 Å.", "No moments survive from a start with parallel spins.", "The band gap is indirect, from the zone-boundary point k = (0, 0.5, 0) to the zone-boundary point k = (0.5, 0, 0.5). The least direct gap lies at the zone-boundary point k = (0.5, 0, 0.5). Here k is in the reciprocal axes of the conventional cell."]}, "run_times": {"relaxation_and_ground_state": ["The learned potential PET-MAD, first guess at the structure, which DFT may not use (48 atoms): 24 s on 4 vCPUs (Intel Xeon).", "r²SCAN+rVV10 single point, 2 runs (48 atoms, 24 k-points, spin-polarised): 10 s each on 16 vCPUs (AMD EPYC).", "r²SCAN+rVV10 relaxation, 5 runs (48 atoms): from 7 s (24 k-points, 2 steps) to 27 s (24 k-points, 15 steps) on 16 vCPUs (AMD EPYC), summing to 91 s.", "r²SCAN+rVV10 single point with band energies, 3 runs (48 atoms, 24 k-points): from 9 s (bands at 15 k-points) to 18 s (bands at 114 k-points) on 16 vCPUs (AMD EPYC), summing to 39 s.", "Together these used 42 vCPU-minutes."]}}